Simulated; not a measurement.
{"material": "amorphous Al₅₈Hf₂₇Si₁₅ oxynitride with 50% N", "nominal_atomic_percent": {"Al": 24.49, "Hf": 11.4, "N": 28.89, "O": 28.89, "Si": 6.33}, "how_its_cells_were_made": "The learned potential PET-MAD-S 1.6 cooled 6 melts of about 98 atoms (starting temperature 4100 to 4400 K) at 89 to 97 K/ps, with its pressure corrected to DFT's, to 45% of their starting temperature, and then to 300 K in a few ps. VASP, in r²SCAN+rVV10 without spin, then relaxed each glass's atoms and volume at 0 K. Springs kept the hot anions from pairing. So fast a quench leaves more disorder than a real glass has, and the composition may really crystallise or unmix.", "cells": 6, "density": {"method": "The volume that VASP's r²SCAN+rVV10 gave after the learned potential's quench.", "known_error": "It was 4% from the measured density (root mean square) in 45 oxide glasses and dense films.", "g_per_cm3": 5.28}, "thermal_conductivity": {"method": "Calculated by the harmonic theory of Allen and Feldman, in r²SCAN+rVV10 without spin, by our plane-wave PAW DFT code. That relaxed each cell's atoms again at its volume, to 0.003 eV/Å, and found its force constants by perturbation theory, at 500 eV and Γ. They were interpolated to 4×4×4 wavevectors, with the long-ranged forces of the Born charges. A mode's diffusivity sums its couplings to the others by the heat flux, and we gave that sum's delta function a Gaussian's standard deviation of 1.5 meV, which is four spacings of the lower half of the modes. The modes have Bose–Einstein statistics, and the structure is frozen at every temperature. Anharmonicity, the long free paths of sound waves, any electrons' heat and a film's interfaces are left out.", "known_error": "It usually reads low, and it failed its check on films. For about 55 bulk oxide glasses at room temperature, it gave a median 0.8 of the measured value, and 0.65 to 1.1 for eight in ten. About a quarter of those were measured as diffusivities, which we multiplied by our own heat capacities. For 19 oxide and nitride films the median was 0.8 too, but that range was 0.5 to 1.6, and it predicted the changes between one laboratory's films no better than assuming none. In–Zn and In–Ga–Zn oxides read 0.45 to 0.75, and no oxide of Hf or Zr could be checked. Other temperatures are nearly unchecked, and the cold values can be much lower still, as Si₃N₄'s was at 100 K.", "numerical_tests": "In tests on three to fourteen oxide cells each, other k-points, a higher cutoff or HSE06 moved the value at 300 K by under 2%. Twice the atoms moved Al₂O₃'s by 2%, and SiO₂'s by −1 ± 8%. VASP's force constants, with our own sum, agreed within 3% in two cells.", "at_300_k_w_per_m_k": 0.878, "its_standard_error_over_the_cells": 0.02, "by_cell_at_300_k_w_per_m_k": {"1": 0.89, "2": 0.903, "3": 0.926, "4": 0.822, "5": 0.826, "6": 0.901}, "thermal_diffusivity_at_300_k_mm2_per_s": 0.379, "by_temperature_w_per_m_k": {"100 K": 0.338, "150 K": 0.524, "200 K": 0.675, "250 K": 0.791, "300 K": 0.878, "400 K": 0.993, "500 K": 1.06, "600 K": 1.1}}, "minimum_thermal_conductivity": {"method": "Cahill and Pohl's formula, for comparison, with the speeds of sound from Voigt's averages of VASP's r²SCAN+rVV10 elastic constants. For those a learned potential proposed how the ions follow a strain.", "known_error": "For about 75 oxides and nitrides, the value at 300 K was a median 1.0 times the measured one, and 0.7 to 1.6 for eight in ten. Such cells' Young's moduli average about a fifth under the measured ones, so the speeds are probably a tenth low.", "longitudinal_and_transverse_speeds_km_per_s": [6.5, 3.58], "at_300_k_w_per_m_k": 1.2, "at_high_temperature_w_per_m_k": 1.5}, "thermodynamics": {"method": "Our harmonic sums over the same r²SCAN+rVV10 modes of our DFT code, at constant volume.", "known_error": "They weren't checked against measurements. They leave out anharmonicity, expansion, the glass transition and the configurational entropy.", "heat_capacity_j_per_g_k": {"100 K": 0.144, "150 K": 0.236, "200 K": 0.318, "250 K": 0.385, "300 K": 0.439, "400 K": 0.513, "500 K": 0.558, "600 K": 0.587}, "vibrational_entropy_at_300_k_j_per_k_and_mole_of_atoms": 14.8, "zero_point_energy_mev_per_atom": 87.7}, "vibrations": {"method": "Our sums over the same harmonic r²SCAN+rVV10 modes and Allen–Feldman diffusivities of our DFT code, with the cells pooled. A participation ratio is 1 where all atoms share a mode's energy equally.", "known_error": "They weren't checked against measurements. In four cells of various glasses, VASP's wavenumbers agreed within about 5 cm⁻¹ (root mean square). So small a cell describes the lowest band poorly, and overstates a localised mode's participation ratio.", "columns": ["per cent of the modes", "their mean diffusivity in mm²/s", "per cent of the conductivity at 300 K", "their mean participation ratio at Γ", "per cent of the infrared intensity at Γ, by the Born charges of every cell"], "by_wavenumber_per_cm": {"0 to 100": [5.2, 0.625, 12.9, 0.12, 0.6], "100 to 200": [12.2, 0.376, 17.5, 0.25, 2.7], "200 to 300": [12.9, 0.42, 19.3, 0.42, 4.9], "300 to 400": [13.6, 0.416, 18.1, 0.42, 8.0], "400 to 500": [12.3, 0.362, 12.4, 0.4, 12.7], "500 to 600": [11.9, 0.317, 8.8, 0.35, 19.1], "600 to 700": [9.9, 0.264, 5.0, 0.3, 18.6], "700 to 800": [9.0, 0.245, 3.3, 0.24, 14.2], "800 to 900": [6.8, 0.23, 1.9, 0.18, 9.6], "900 to 1000": [4.6, 0.182, 0.8, 0.1, 6.3], "1000 to 1100": [1.3, 0.094, 0.1, 0.04, 2.6], "1100 to 1200": [0.3, 0.037, 0.0, 0.02, 0.6]}}, "dielectric_response": {"method": "Perturbation theory in r²SCAN+rVV10 by our DFT code, on a shifted 2×2×2 mesh, with the ions' part from the harmonic modes at Γ. One soft mode can dominate that part in a cell, so these are medians over every cell.", "known_error": "These weren't themselves checked against measurements. In 356 oxide cells both constants were a median 2% above those of a method in VASP, whose static constant erred by about 25% against measured oxides. That one was 1.6 to 1.8 times too high for five of nine films with much La or Zr, and only 0.4 to 0.6 of the four highest measured constants, those of Nb₂O₅, SrTa₂O₆, LaLuO₃ and a bismuth borate.", "electronic_dielectric_constant": 4.18, "static_dielectric_constant": 13.6, "mean_born_charges_e": {"Al": 2.79, "Hf": 4.51, "N": -2.63, "O": -2.22, "Si": 3.21}}, "run_times": ["r²SCAN+rVV10 relaxation, perturbation theory with a field and Allen–Feldman sums in our DFT code, 6 runs (97 to 102 atoms): 408 to 545 s each on 16 vCPUs (AMD EPYC)."]}